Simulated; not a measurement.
{"formula": "Sc4In", "space_group": "I4/m", "property": "relaxed structure and formation energy", "method": {"name": "r²SCAN", "program": "dft", "known_error": "On alloys and other crystals with few anions or none in our tests, it missed measured formation enthalpies by 0.05 eV per atom and volumes by 1.5% on average. Its competing phases and elements may have used any of our builds. Put on one zero, their energies agreed within 0.13 meV per atom in nine of ten, but about one magnetic run in fifty ended in another state."}, "notes": ["A learned potential took the relaxation's first steps, and DFT finished it. No distortion of lower symmetry was looked for, except any that an order of spins or orbitals brings, so the crystal may be unstable against one.", "The hull is built from a list of measured and predicted phases of these elements, in the same method. Most of those were relaxed by a learned potential and then loosely by DFT, which in a few left the potential's cell as it was.", "In our tests the cohesive energies of 22 transition metals missed by 0.4 eV per atom on average, and a compound carries its elements' errors in proportion.", "The states at the Fermi level are averaged over about 0.1 eV.", "The formation energy is relative to hcp Sc (ferromagnetic in r²SCAN, unlike the real metal; the moments lower that metal by about 40 meV per Sc atom) and tetragonal In.", "Our list of phases has no other structure of this formula, so none was compared.", "r²SCAN can give a metal moments that are too large, or that the real one lacks, and can choose the wrong order."], "values": {"formation_energy_eV_per_atom": -0.222, "energy_above_hull_meV_per_atom": 84, "cohesive_energy_eV_per_atom": 3.92, "band_gap_eV": 0.0, "states_at_fermi_level_per_eV_per_atom": 0.75, "unenhanced_sommerfeld_coefficient_mJ_per_K2_per_mol_of_atoms": 1.76, "density_g_per_cm3": 4.13, "volume_Å3_per_atom": 23.67, "magnetic_order": "ferromagnetic", "kind_of_order_is_decided_in_this_method": true, "net_moment_μB_per_formula_unit": 2.56, "dimensions_of_bonding": 3, "is_polar": false, "nearest_neighbours_Å": {"Sc–Sc": 3.14, "Sc–In": 3.2}, "neighbours": {"Sc": "9 Sc at 3.14 to 3.29 Å and 3 In (1 at 3.20 and 2 at 3.23 Å) [cuboctahedron]", "In": "12 Sc (4 at 3.20 and 8 at 3.23 Å) [cuboctahedron]"}, "lowest_mixture_of_other_formulas": [{"formula": "Sc3In", "space_group": "P6_3/mmc", "share_of_atoms": 0.8, "formation_energy_eV_per_atom": -0.382, "structure_is_from": "the Materials Project"}, {"formula": "Sc", "share_of_atoms": 0.2}], "energy_above_that_mixture_meV_per_atom": 84}, "structure": {"cell": {"a": 7.25, "c": 4.502}, "sites": [["Sc", "8h", 0.1999, 0.3928, 0], ["In", "2a", 0, 0, 0]], "relaxed_in": "r²SCAN", "before_relaxation": {"source": "a calculated one from the Alexandria database", "space_group": "I4/m", "cell": {"a": 7.214, "c": 4.521}, "sites": [["Sc", "8h", 0.1959, 0.3924, 0], ["In", "2a", 0, 0, 0]]}}, "run_times": {"relaxation_and_ground_state": ["The learned potential PET-MAD, first guess at the structure, which DFT may not use (5 atoms): 12 s on 4 vCPUs (AMD EPYC).", "r²SCAN single point, 8 runs: from 7 s (5 atoms, 360 k-points, light settings) to 49 s (5 atoms, 360 k-points, spin-polarised, light settings) on 4 vCPUs (Intel Xeon), summing to 2.6 min.", "r²SCAN single point, 6 runs (spin-polarised): from 7 s (10 atoms, 180 k-points, light settings) to 57 s (20 atoms, 192 k-points, light settings) on 16 vCPUs (AMD EPYC), summing to 2.0 min.", "r²SCAN relaxation, 2 runs (spin-polarised, 5 steps): 11 s (5 atoms, 320 k-points) and 22 s (10 atoms, 160 k-points) on 16 vCPUs (AMD EPYC).", "r²SCAN single point (5 atoms, 360 k-points, spin-polarised, light settings): 2.0 min on 4 vCPUs (Intel Xeon).", "r²SCAN single point with band energies (5 atoms, 768 k-points, bands at 282 k-points, spin-polarised): 14 s on 16 vCPUs (AMD EPYC).", "Together these used 64 vCPU-minutes."]}}